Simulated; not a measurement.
{"formula": "CaScAu4Ga2", "space_group": "R-3m", "property": "electric field gradients and quadrupole couplings", "method": {"name": "r²SCAN", "program": "dft", "known_error": "These runs use's own PAW data, which differ from the ground state's."}, "notes": ["The gradients are for atoms at rest. Vzz is the tensor's principal value of largest size. A coupling is the size of eQVzz/h, for the isotope's tabulated quadrupole moment Q (Stone, IAEA, INDC(NDS)-0833, 2021). A site's number counts its element's sites in the structure's order.", "Spin–orbit coupling is left out, which can move the gradients at and beside Au. In our tests it moved some heavy elements' by next to nothing, and Bi's in Bi₂Se₃ by over half."], "caution": "Some of these results are doubtful; see the notes after them.", "structure": {"cell": {"a": 4.569, "c": 25.453}, "sites": [["Ca", "3a", 0, 0, 0], ["Sc", "3b", 0, 0, 0.5], ["Au", "6c", 0, 0, 0.125], ["Au", "6c", 0, 0, 0.3922], ["Ga", "6c", 0, 0, 0.2458]], "relaxed_in": "r²SCAN", "starting_structure": "a calculated one from the Alexandria database"}, "values": {"sites": {"Ca": {"Vzz_1e21_V_per_m2": -0.07, "asymmetry": 0.0, "isotope": "43Ca", "quadrupole_coupling_size_MHz": 0.074, "highest_NQR_line_MHz": 0.016}, "Sc": {"Vzz_1e21_V_per_m2": -0.17, "asymmetry": 0.0, "isotope": "45Sc", "quadrupole_coupling_size_MHz": 0.882, "highest_NQR_line_MHz": 0.189}, "Au1": {"Vzz_1e21_V_per_m2": 3.85, "asymmetry": 0.0, "Vzz_axis": "along c (towards a neighbouring Ga)", "isotope": "197Au", "quadrupole_coupling_size_MHz": 50.9, "highest_NQR_line_MHz": 25.4}, "Au2": {"Vzz_1e21_V_per_m2": 21.4, "asymmetry": 0.0, "Vzz_axis": "along c (towards a neighbouring Sc)", "isotope": "197Au", "quadrupole_coupling_size_MHz": 283, "highest_NQR_line_MHz": 142}, "Ga": {"Vzz_1e21_V_per_m2": 5.33, "asymmetry": 0.0, "isotope": "69Ga", "quadrupole_coupling_size_MHz": 22.1, "highest_NQR_line_MHz": 11.0}}}, "ground_state": {"method": "r²SCAN", "program": "dft", "energy_above_hull_meV_per_atom": 116, "magnetic_order": "none"}, "notes_on_the_results": {"notes": ["By Löwdin's projections in the DFT code, Au1's d orbitals hold 9.63 electrons, and dxy + dx²−y² − (dxz + dyz)/2 − dz² is −0.04, with z along the axis of Vzz; Au2's d orbitals hold 9.64 electrons, and dxy + dx²−y² − (dxz + dyz)/2 − dz² is 0.00, with z along the axis of Vzz. These counts move charge from anions to cations, so they compare only between sites with like neighbours, and to about 0.03 electron. A positive imbalance makes Vzz more positive, but uneven p orbitals, which aren't counted, often outweigh it.", "The gradient at Au1 and Au2 is less sure than the known error says. Those of linear gold(I) were 11 to 38% too small, and those of square-planar gold(III) up to 1.9 mm/s off, most of all where the measured one is near zero.", "At Ca, Sc and Ga, a coarser mesh of k-points may change the gradient by up to a quarter, or by 0.04 × 10²¹ V/m² where it is small."]}, "run_times": {"this_property": ["r²SCAN single point with electric field gradients (8 atoms, 2,916 k-points): 56 s on 4 vCPUs (Intel Xeon).", "r²SCAN single point with electric field gradients on a coarser k-mesh as a check (8 atoms, 1,372 k-points): 69 s on 4 vCPUs (Intel Xeon).", "r²SCAN single point (8 atoms, 722 k-points): 28 s on 4 vCPUs (AMD EPYC).", "Together these used 10 vCPU-minutes."]}}